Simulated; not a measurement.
{"formula": "TiPd5In2", "space_group": "I4/mmm", "property": "Bader charges", "method": {"name": "r²SCAN, with Bader's analysis of the density", "program": "our DFT code", "known_error": "In our tests on over 100 crystals, our DFT code's and VASP's mean charges of an element differed by 0.01 e in the median, and by about 0.3 e at most, in perchlorates, where our DFT code's match a calculation with all the electrons."}, "notes": ["Sites are numbered by element in the order of the structure's list, and are given only where an element's atoms differ by 0.05 e or more.", "A Bader charge is not an oxidation state: in a salt it's usually smaller, and in an alloy it also counts how the atoms share the space.", "Our own script averages the atoms' charges, and gives any maximum of the density on a bond between two like atoms of a non-metal or metalloid to those atoms.", "Electrons between the atoms, as in an electride, count as an atom's unless the density has a maximum there."], "structure": {"cell": {"a": 4.12, "c": 15.151}, "sites": [["Ti", "2a", 0, 0, 0], ["Pd", "2b", 0, 0, 0.5], ["Pd", "8g", 0, 0.5, 0.1198], ["In", "4e", 0, 0, 0.2555]], "relaxed_in": "r²SCAN", "starting_structure": "a calculated one from the Alexandria database"}, "values": {"mean_charges_e": {"Ti": 1.57, "Pd": -0.53, "In": 0.53}, "charges_of_unlike_sites_e": {"Pd1": -0.41, "Pd2": -0.56}, "mean_basin_volumes_Å3": {"Ti": 10.0, "Pd": 17.3, "In": 15.9}}, "ground_state": {"method": "r²SCAN", "program": "our DFT code", "energy_above_hull_meV_per_atom": 56, "magnetic_order": "none"}, "run_times": {"this_property": ["Our DFT code, r²SCAN single point with Bader charges (8 atoms, 800 k-points): 24 s on 4 vCPUs (AMD EPYC)."]}}